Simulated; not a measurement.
{"formula": "LiH2Cl", "space_group": "Amm2", "property": "refractive index and optical absorption", "method": {"name": "r²SCAN+rVV10 by independent particles, moved to HSE06's gap, without excitons, local fields, phonons or spin–orbit coupling", "program": "dft", "known_error": "In our tests on 54 crystals with direct gaps over 1.2 eV, it missed the refractive index measured below the gap by 3% on average, while Abbe numbers were about a quarter too high, and absorption near the edge was often only half the measured."}, "notes": ["Local fields would lower the index and the absorption most for light polarised perpendicular to its layers. In our tests on four layered semiconductors, that index less the one within the layers was 0.2 to 0.6 too high, so a large birefringence may be half the real one, and a small one many times too small or of the wrong sign.", "The onsets rest on HSE06's gap, which is too narrow in such halides, and leave out excitons, which lower a real edge and so take back part of that error. In our tests on five, that gap lay from 1.5 eV under the measured edge of absorption to 0.3 above it.", "Coordinates of k are in the reciprocal axes of the conventional cell.", "The remaining notes are on the crystal's structure and ground state.", "The gap in r²SCAN+rVV10 is typically 20 to 30% too narrow, by our tests."], "values": {"refractive_index_at_long_wavelengths": 1.44, "electronic_permittivity": 2.08, "refractive_index_at_589_nm": 1.46, "refractive_index_at_589_nm_by_polarisation": {"along a": 1.44, "along b": 1.48, "along c": 1.44}, "birefringence_at_long_wavelengths": 0.042, "birefringence_at_589_nm": 0.043, "abbe_number": 54, "onset_of_direct_absorption_at_1_per_μm_eV": 7.86, "onset_above_band_gap_eV": 0.07, "onset_of_direct_absorption_at_10_per_μm_eV": 8.11, "direct_absorption_at_589_nm_per_μm": 0, "efficiency_of_an_ideal_solar_cell_0.5_μm_thick_by_direct_absorption_percent": 0.0}, "structure": {"cell": {"a": 4.955, "b": 4.033, "c": 6.729}, "sites": [["Li", "2a", 0, 0, 0], ["H", "4e", 0.5, 0.0927, 0.0257], ["Cl", "2a", 0, 0, 0.6605]], "relaxed_in": "r²SCAN+rVV10", "starting_structure": "a calculated one from the Alexandria database"}, "ground_state": {"method": "r²SCAN+rVV10", "program": "dft", "energy_above_hull_meV_per_atom": 74, "magnetic_order": "none"}, "notes_on_the_results": {"notes": ["Every transition is moved up by 0.92 eV, which makes the least direct gap 7.86 eV, as in HSE06. The band gap in HSE06 is 7.79 eV, and without phonons nothing is absorbed between the two.", "The transition across r²SCAN+rVV10's least direct gap, at the zone-boundary point k = (0, 0.5, 0.5), is allowed: its Kane energy 2|p|²/m is 1.85 eV, as a mean over polarisations (5.6 along a, 0.00 along b and 0.00 along c).", "Some polarisation reaches 1 per μm at 7.86 eV, and at 8.26 eV all of them do, a spread of 0.40 eV. By axis, it is first reached at 7.86 eV along a, 8.18 eV along b and 8.26 eV along c.", "Up to 15 eV, the mean ε₂, smoothed by 0.1 eV, has peaks of 2.6 at 9.1 eV, 3.8 at 11.6 eV and 3.7 at 12.2 eV.", "The remaining notes are on the crystal's structure and ground state.", "The crystal's relaxation began in space group Pm with 4 atoms in the primitive cell, and ended within 0.03 Å of the higher symmetry of space group Amm2."]}, "run_times": {"this_property": ["HSE06 single point with band energies (4 atoms, 90 k-points, bands at 8 k-points): 5 s on 16 vCPUs (Intel Xeon).", "r²SCAN+rVV10 single point with independent-particle optics (4 atoms, 240 k-points, 120-point k-mesh for the optics, 23 bands, k·p interpolation between the k-points): 24 s on 4 vCPUs (Intel Xeon).", "r²SCAN+rVV10 single point with independent-particle optics (4 atoms, 240 k-points, 1 k-point for the optics, 11 empty bands): 16 s on 4 vCPUs (Intel Xeon).", "Together these used 4.0 vCPU-minutes."]}}